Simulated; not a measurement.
{"formula": "ZnTa2O6", "space_group": "Pbcn", "property": "surface energy and band edges", "of": {"face": "(1 3 1)", "termination": "2 O, with O at 0.47 Å beneath it as cut"}, "method": {"name": "r²SCAN on a slab, with HSE06 for the band edges that are marked so", "program": "dft", "known_error": "In our tests on ten faces, ionisation energies were on average 0.4 eV off in HSE06 and 0.8 in r²SCAN, and up to 1.1 and 1.7 too low (MgO), and seven faces' affinities 0.3 and 0.4 eV off on average, and up to 0.9 and 1.2; the surface energy is untested."}, "notes": ["The band edges are the crystal's own, and leave out the face's states in the gap.", "The cut isn't flat, but goes round some atoms.", "The cut breaks 8.7 Ta–O (1.96 to 2.08 Å) and 7.2 Zn–O (1.97 to 2.35 Å) bonds per nm², for the two new faces together.", "The slab is bare and stoichiometric. A learned potential (PET-OMat) chose its cut and starting positions, from which r²SCAN relaxed it, with its middle held. A reconstruction may have been missed.", "The values leave out spin–orbit coupling.", "The remaining notes are on the crystal's structure and ground state.", "In a wide-gap oxide of Ti, V, Nb, Ta, Mo or W, the gap in r²SCAN is typically 0 to 15% below the measured edge of absorption, by our tests."], "caution": "Some of these results are doubtful; see the notes after them.", "values": {"surface_energy_J_per_m2": 1.16, "ionisation_energy_eV": 7.91, "electron_affinity_eV": 4.38, "ionisation_energy_hse06_eV": 8.74, "electron_affinity_hse06_eV": 4.05, "gap_at_face_eV": 3.35, "filled_surface_states_above_valence_top_eV": 0.18, "tensile_surface_stress_averaged_over_directions_N_per_m": 1.8, "outer_atoms_move_out_from_slab_middle_A": {"O": {"least": -0.46, "greatest": 0.06}}}, "structure": {"cell": {"a": 4.707, "b": 17.119, "c": 5.059}, "sites": [["Zn", "4c", 0, 0.1022, 0.25], ["Ta", "4c", 0, 0.444, 0.25], ["Ta", "4c", 0, 0.7802, 0.25], ["O", "8d", 0.2187, 0.4646, 0.5719], ["O", "8d", 0.2299, 0.1286, 0.5987], ["O", "8d", 0.239, 0.2106, 0.0738]], "relaxed_in": "r²SCAN", "starting_structure": "a measured one from the Crystallography Open Database", "slab": {"atoms": 216, "thickness_A": 17.7, "surface_cell": {"a": 6.91, "b": 20.18, "gamma": 82.3}}}, "ground_state": {"method": "r²SCAN", "program": "dft", "energy_above_hull_meV_per_atom": 0, "magnetic_order": "none"}, "notes_on_the_results": {"notes": ["Relaxing forms new Zn–O bonds of 2.16 Å in place of severed ones.", "It moves O atoms by up to 1.2 Å, so the values are of a face that has rearranged, and may no longer end as it was cut.", "Another cut of this face gives 1.09 J/m²."]}, "run_times": {"this_property": ["The learned potential PET-OMat, first guess at the structure, which DFT may not use (36 atoms): 11 s on 4 vCPUs (AMD EPYC).", "The learned potential PET-OMat, screening and relaxations of candidate slabs, 4 runs: from 2.4 min (at most 128 atoms, 1 face) to 14 min (at most 128 atoms, 10 faces) on 16 vCPUs (AMD EPYC), summing to 33 min.", "r²SCAN relaxation in a fixed cell, 8 runs (cell with vacuum): from 17 s (36 atoms, 16 k-points, 8 steps) to 2.6 min (216 atoms, 3 k-points, 6 steps) on 16 vCPUs (AMD EPYC), summing to 10 min.", "r²SCAN single point, 11 runs (cell with vacuum): from 12 s (36 atoms, 20 k-points) to 76 s (216 atoms, 3 k-points) on 16 vCPUs (AMD EPYC), summing to 7.8 min.", "r²SCAN single point, 4 runs (36 atoms): from 14 s (9 k-points, cell with vacuum) to 22 s (50 k-points) on 4 vCPUs (AMD EPYC), summing to 75 s.", "r²SCAN single point with band energies, 4 runs (cell with vacuum): from 58 s (72 atoms, 20 k-points, bands at 38 k-points) to 3.0 min (216 atoms, 3 k-points, bands at 11 k-points) on 16 vCPUs (AMD EPYC), summing to 8.3 min.", "r²SCAN single point with band energies (36 atoms, 18 k-points, bands at 1 k-point): 13 s on 4 vCPUs (AMD EPYC).", "HSE06 single point with band energies (36 atoms, 18 k-points, bands at 5 k-points): 48 s on 16 vCPUs (AMD EPYC).", "HSE06 single point, 2 runs (144 atoms, 2 k-points, cell with vacuum): 62 min to 2.3 h each on 32 vCPUs (Intel Xeon).", "HSE06 single point, 2 runs (cell with vacuum): 3.1 min (36 atoms, 9 k-points) and 85 min (108 atoms, 3 k-points) on 16 vCPUs (AMD EPYC).", "Together these used 147 vCPU-hours.", "These runs were for 4 cuts of its faces together."]}}